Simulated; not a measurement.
{"formula": "ScZrNiIr", "space_group": "F-43m", "property": "optical response and colour of a metal", "method": {"name": "r²SCAN", "program": "dft", "known_error": "In our tests on 21 metals, its reflectance near 633 nm missed the measured one by 4 percentage points in the median, but by 19 to 28 in copper, TiN and AuAl₂, and in an earlier test by 38 in VN."}, "notes": ["The spectrum is that of independent particles, without local fields or spin–orbit coupling. The free electrons' damping isn't calculated, but taken as 0.1 eV. The transitions between bands are smeared by 0.1 eV, and their lifetimes, which would smooth peaks and dips, are left out.", "A reflectance is a flat surface's at normal incidence, and the colour is that of its mirror reflection in daylight. They and ε are means over polarisations. The film is free-standing and has that mean ε, and the sunlight is AM1.5G. The sphere is far smaller than the wavelength, and a value for a range is a mean over photon energy. The dip is the lowest clear local minimum from 390 to 750 nm, and its place is only rough.", "These are the figures of the magnetic order that is given, and can change much with that order. The plasma energy and colour can be far off if the moments are false. Its magnetic order, with its orbitals, has less symmetry than the structure, and so adds to any difference between polarisations. Domains, or warmth, would average that part out.", "The lowest plasmon is taken as the first energy at which ε₁ rises through zero with an ε₂ under 2, or under 5 if that zero is sharp. The strongest peak of energy loss can lie far higher. Over 8 eV ε₁ often grazes zero, so the plasmon can be many eV wide, and another zero could have counted. Its energy hasn't been tested against measurement."], "caution": "The crystal's structure or ground state is in some doubt; see the notes after the results.", "structure": {"cell": {"a": 6.444}, "sites": [["Sc", "4a", 0, 0, 0], ["Zr", "4b", 0.5, 0.5, 0.5], ["Ni", "4c", 0.25, 0.25, 0.25], ["Ir", "4d", 0.75, 0.75, 0.75]], "relaxed_in": "r²SCAN", "starting_structure": "a calculated one from the Alexandria database"}, "values": {"unscreened_plasma_energy_of_free_electrons_eV": 3.59, "lowest_plasmon_eV": 13.42, "interband_onset_eV": null, "reflectance_percent": {"450 nm": 36, "550 nm": 38, "633 nm": 46, "650 nm": 49}, "permittivity_at_633_nm": {"ε1": -1.2, "ε2": 11}, "dip_in_reflectance": {"wavelength_nm": 450, "reflectance_percent": 36}, "interband_ε2": {"0.5 eV": 81, "0.75 eV": 63, "1 eV": 36, "1.25 eV": 23, "1.5 eV": 16, "2 eV": 11, "3 eV": 11, "5 eV": 11}, "plasmonic_quality_−ε1/ε2_at_633_nm": 0.11, "colour_CIELAB": {"L*": 69, "a*": 5, "b*": 4, "C*": 6}, "sunlight_absorbed_by_an_opaque_piece_percent": 44, "daylight_through_a_10_nm_film_percent": 40, "width_of_hyperbolic_range_eV": null, "absorption_of_a_small_sphere_in_water_um2_per_um3": {"400 to 700 nm": 16, "700 to 1350 nm": 6.8}, "mean_interband_ε2_from_800_to_2500_nm": 41}, "ground_state": {"method": "r²SCAN", "program": "dft", "energy_above_hull_meV_per_atom": 41, "magnetic_order": "antiferromagnetic"}, "notes_on_the_results": {"notes": ["The free electrons' plasma energy is 3.59 eV (3.7 at 35° from b, 3.7 at 43° from a and 3.4 at 55° from a). The mean ε₁ first rises through zero at 2.04 eV, but with an ε₂ of 11 that is too damped to count as a plasmon. The lowest zero that is sharp, or has little loss, is the plasmon at 13.42 eV.", "Up to 8 eV, the mean ε₂ of the transitions between bands has a local peak of 17 at 3.7 eV. It is already over 1 at 0.3 eV, the lowest energy that is looked at, so no onset is given. A clear window, in which it stays under 1 just above the plasmon, is looked for only where the plasmon lies under 5 eV.", "Between 0.5 and 5 eV, a small sphere of it in water absorbs with its most prominent peak at 2.05 eV, where its cross-section for each volume is 19 μm² per μm³ and ε is 0.33 + 10i for the polarisation that absorbs most. By 5 eV that cross-section has risen further, to 45. The sphere's plasmon needs ε₁ near −3.5 and a small ε₂.", "The order of its spins splits polarisations that the structure makes alike, so its contrast between polarisations and any hyperbolic range may owe something to that order, and aren't given as values.", "The remaining notes are on the crystal's structure and ground state.", "Only some starts reach its moments, and DFT often gives such a metal moments that the real one lacks, so this one's may not be real."]}, "run_times": {"this_property": ["r²SCAN single point with independent-particle optics (8 atoms, 1,728 k-points, 140 bands, k·p interpolation between the k-points, spin-polarised): 2.2 min on 16 vCPUs (AMD EPYC)."]}}